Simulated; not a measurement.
{"formula": "C10Cl8", "space_group": "P2_1/c", "property": "point defect", "of": {"defect": "C vacancy", "site": ["C", "4e", 0.3433, 0.0636, 0.3029]}, "method": {"name": "HSE06 supercell at one k-point, with the atoms held where r²SCAN+rVV10 left them after a search in PBEsol, and corrected for its size", "program": "VASP 6.6.1, with our DFT code for the band gap and the permittivities, and pydefect 0.10.1 for the correction"}, "notes": ["Charges from +2 to −2 were calculated, in a supercell of 144 atoms whose images lie 12.0 Å apart. There, at one mean-value k-point, away from Γ, VASP relaxed 17 defect structures with PBEsol, and then, with r²SCAN+rVV10, the best at each charge that the defect held. A relaxation stops, often at its first step in the second functional, once it is predicted to gain under 4 meV more in the first or 8 meV in the second, and that gain is counted. One that runs out of steps may have up to 50 meV left. The size correction (after Kumagai and Oba) uses a static permittivity of 2.4 to 4.3 by axis. Of three sites it is on the one that is lowest at a charge of 0, by 0.07 and 1.38 eV in PBEsol. Its other charges were started only there, and on another site its levels may differ. Of the ten sites that C has, only three were calculated.", "Only the nearest neighbours are listed, so longer bonds may be left out.", "The remaining notes are on the crystal's structure and ground state.", "In a crystal of molecules, the gap in r²SCAN+rVV10 was typically 35 to 45% narrower than by G₀W₀ in our tests."], "caution": "Some of these results are doubtful; see the notes after them.", "structure": {"cell": {"a": 9.655, "b": 7.086, "c": 19.317, "beta": 111.02}, "sites": [["C", "4e", 0.0334, 0.1245, 0.2373], ["C", "4e", 0.0578, 0.1752, 0.1162], ["C", "4e", 0.0946, 0.6797, 0.4181], ["C", "4e", 0.1075, 0.1294, 0.316], ["C", "4e", 0.1248, 0.1243, 0.1924], ["C", "4e", 0.1238, 0.6185, 0.3006], ["C", "4e", 0.1855, 0.6376, 0.3769], ["C", "4e", 0.2596, 0.1053, 0.3477], ["C", "4e", 0.277, 0.0723, 0.2267], ["C", "4e", 0.3433, 0.0636, 0.3029], ["Cl", "4e", 0.0176, 0.1822, 0.3759], ["Cl", "4e", 0.1608, 0.2435, 0.5662], ["Cl", "4e", 0.1757, 0.7356, 0.5099], ["Cl", "4e", 0.2454, 0.5694, 0.2563], ["Cl", "4e", 0.3487, 0.1178, 0.4417], ["Cl", "4e", 0.3726, 0.6151, 0.4226], ["Cl", "4e", 0.3777, -0.0074, 0.1754], ["Cl", "4e", 0.4748, 0.4986, 0.156]], "relaxed_in": "r²SCAN+rVV10", "starting_structure": "a measured one from the Crystallography Open Database"}, "values": {"host_band_gap_eV": 2.91, "stable_charges": [0, -1], "transition_levels": [{"charges": "0/-1", "above_valence_band_eV": 1.18, "below_conduction_band_eV": 1.74}]}, "ground_state": {"method": "r²SCAN+rVV10", "program": "our DFT code", "energy_above_hull_meV_per_atom": 128, "magnetic_order": "none"}, "notes_on_the_results": {"notes": ["VASP then ran HSE06 on three of the defect's structures and on the perfect cell, with the atoms held. Those are the states that were stable in r²SCAN or might become so, and the hybrid hasn't tested any other charge. The valence-band top is the perfect cell's highest level, moved by r²SCAN's step from its k-point to the true top, and the gap of 2.9 eV is HSE06's by our DFT code.", "As the Fermi level rises through the gap, the defect's charge goes from 0 to −1. (0/−1) lies 1.18 eV above the valence-band top and 1.74 eV below the conduction-band bottom. No positive state was found to be stable in the gap.", "Counting from the valence-band top, the study from r²SCAN+rVV10's energies, in the same gap, has (0/−1) at 1.27 eV.", "At a charge of 0, one Cl atom nearby moves 1.9 Å, and then has 1 C at 1.62 Å, while one other Cl atom moves 1.0 Å away from the site, and two C have formed a bond of 1.42 Å. At a charge of −1, with one unpaired electron and 54% of the atoms' spin on two C, one Cl atom nearby moves 1.3 Å away from the site, and then has 6 Cl at 2.93 to 3.51 Å and 1 C at 3.50 Å, while 3 other Cl atoms move 1.0 to 1.3 Å, and two C have formed a bond of 1.41 Å.", "In r²SCAN another spin lay about as low at a charge of 0. The hybrid wasn't run with that spin, so such a charge may be more stable than it seems here.", "HSE06 often makes so wide a gap too narrow, by a few tenths of an eV or, in the widest, by over 2 eV, so levels may lie further from one edge or both than is given, and one just inside the true gap may be missed."], "on_the_method": {"known_error": "This sort of defect wasn't checked systematically, but donors' levels deeper than 0.1 eV were 0.3 eV from measured ones on average, and anion vacancies' 0.5 eV."}}, "run_times": {"this_property": ["Our DFT code, r²SCAN single point, 2 runs (72 atoms): 8 s (8 k-points) and 27 s (36 k-points) on 16 vCPUs (Intel Xeon).", "Our DFT code, r²SCAN single point with band energies, 4 runs (72 atoms): from 30 s (18 k-points, bands at 4 k-points) to 74 s (8 k-points, bands at 38 k-points) on 16 vCPUs, summing to 3.6 min.", "Our DFT code, HSE06 single point with band energies (72 atoms, 4 k-points, bands at 3 k-points): 4.3 min on 32 vCPUs (Intel Xeon).", "Our DFT code, r²SCAN DFPT Γ-point phonons, permittivity and Born charges with their ground state (72 atoms, 12 k-points, further k-points of its own for the field's response): 8.0 min on 16 vCPUs (Intel Xeon).", "pydefect, finite-size charge corrections, 15 runs: 2 to 4 s each on 4 vCPUs (AMD EPYC), summing to 45 s.", "Its runs, timed or not, include those on the perfect crystal, and the semilocal search for the defect's structures."]}}